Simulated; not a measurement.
{"formula": "Sc2Cu2Ga", "space_group": "Immm", "property": "orbital make-up of the electronic states", "method": {"name": "r²SCAN, with Löwdin's projections of the states", "program": "our DFT code", "known_error": "In our tests on 61 crystals, our DFT code and VASP agreed within 0.05 eV on a centre and 1 point on a share nine times in ten, but another choice of orbitals often changes a share by 10 to 60% of itself, and typically moves a centre by 0.1 eV, or by 0.3 for an early metal's d and 0.7 for a metal's p."}, "notes": ["Our DFT code projects the states on free atoms' orbitals, made orthogonal by Löwdin's method, and our own script averages over energy, so counts and shares are approximate.", "A shell's centre is the mean energy of the middle 80% of its filled states, over all its element's atoms, and its marks are the means around their 10% and 90% points. Its count includes its share of the bonds, so a formally empty shell has one too.", "Energies are from the Fermi level, and states are counted down to −12 eV, or −17 for Sc 3d, Ga 4s and Ga 4p. A shell may have gaps between its marks, so its centre is a mean and needn't be a level. Weight in a distant band can pull a mark far out, and the centre too.", "Densities of states are of both spins, and are converged to about 5%, except beside narrow peaks and in dips. Those at the Fermi level are averaged over about 0.1 eV, so beside a steep edge they take in its tail.", "The rest of the states lies in shells that aren't named, such as most elements' outer s, or in no orbital, as between the atoms. Most metals' empty p shells aren't projected on, so their neighbours' counts and shares take in part of that weight.", "The d shell of Sc is wide enough to take in part of the neighbours' states, so its weight in the filled states and at the Fermi level can be too high."], "caution": "The crystal's structure or ground state is in some doubt; see the notes after the results.", "structure": {"cell": {"a": 4.081, "b": 5.145, "c": 8.014}, "sites": [["Sc", "4i", 0, 0, 0.3001], ["Cu", "4g", 0, 0.2681, 0], ["Ga", "2b", 0, 0.5, 0.5]], "relaxed_in": "r²SCAN", "starting_structure": "a calculated one from the Alexandria database"}, "values": {"filled_shells": {"Sc 3d": {"electrons_per_atom": 1.8, "centre_eV": -1.85, "lower_mark_eV": -4.9, "upper_mark_eV": -0.2}, "Cu 3d": {"electrons_per_atom": 9.7, "centre_eV": -3.67, "lower_mark_eV": -4.3, "upper_mark_eV": -2.8}, "Ga 4s": {"electrons_per_atom": 1.3, "centre_eV": -6.94, "lower_mark_eV": -8.5, "upper_mark_eV": -2.6}, "Ga 4p": {"electrons_per_atom": 3.1, "centre_eV": -2.66, "lower_mark_eV": -5.4, "upper_mark_eV": -0.6}}, "states_at_the_fermi_level_per_eV_per_atom": 0.69, "mean_states_per_eV_per_atom_in_ranges_from_the_fermi_level": {"−1.5 to 0 eV": 0.57, "−0.3 to 0 eV": 0.63, "0 to 0.3 eV": 0.76, "0 to 1.5 eV": 0.85}, "shares_at_the_fermi_level_percent": {"Sc 3d": 63, "Ga 4p": 11, "Cu 3d": 5, "Ga 4s": 1, "the rest": 20}, "states_at_the_fermi_level_per_eV_per_atom_of_its_element": {"Sc 3d": 1.09, "Cu 3d": 0.094, "Ga 4s": 0.029, "Ga 4p": 0.37}}, "ground_state": {"method": "r²SCAN", "program": "our DFT code", "energy_above_hull_meV_per_atom": 42, "magnetic_order": "ferromagnetic", "kind_of_order_is_decided_in_this_method": false}, "notes_on_the_results": {"notes": ["Within 1.5 eV of the Fermi level the density of states, per eV and atom and averaged over about 0.1 eV, is highest (1.17) at +0.70 eV. It stays above half of that from −0.38 to +1.18 eV. Within 1.5 eV of the Fermi level it is lowest (0.41) at the lower end of that range.", "The remaining notes are on the crystal's structure and ground state.", "The magnetic order is undecided, since the lowest states are too close to rank with confidence. DFT often gives a metal weak moments that the real one lacks, so this one's may not be real."]}, "run_times": {"this_property": ["Our DFT code, r²SCAN single point with density of states (5 atoms, 10×10×10 k-mesh, 18×18×18 k-mesh for the density of states, spin-polarised): 45 s on 16 vCPUs (Intel Xeon)."]}}